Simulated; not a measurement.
{"material": "Two layers of CdI₂-type ZnCl₂, parallel", "series": ["One layer on CdI₂-type ZnCl₂, parallel, on a common lattice: the upper layer changes", "CdI₂-type ZnCl₂ on one layer, parallel, on a common lattice: the lower layer changes", "Bilayers of one compound, octahedral (T), with a centre of inversion: the compound changes"], "method": "Plane-wave PAW DFT in VASP, with static nuclei and a dipole correction, for a free-standing stack. It's relaxed in r²SCAN+rVV10 at 480 eV and 12×12 k-points, and again in each of rev-vdW-DF2, optB86b-vdW and LDA, on that method's own lattice. The lattice is the lone layer's. HSE06-D3(BJ) gives single points on the r²SCAN+rVV10 structures, at 350 eV and 9×9 k-points. Levels are generalised Kohn–Sham ones, on the mesh and the lines of symmetry, or for HSE06 on its mesh and at the main method's edges and valleys. Spin–orbit coupling is left out unless it's named, and starts with spin were tried in r²SCAN+rVV10. Each layer's type of structure is assumed, and it may never have been made in that form. The whole upper layer is shifted along the cell's long diagonal, and at each shift only its mean place in the plane is held. Each stacking keeps its symmetry, which in the hollows is threefold. Barriers and stresses are read from a Fourier series through those energies and slopes. Real bilayers switch by moving their walls, so the barrier gives no coercive field. The FFT grids are set by hand, so that compared runs share them, and VASP warns wherever one is under its accurate size.", "definitions": "In the eclipsed stacking the facing anions lie over each other, and the hollow ones are a third and two thirds of the cell's long diagonal from it. A stacking's letters are its planes' sites from the bottom, with capitals for the anions and a space between layers. Two layers are parallel if the sites run the same way from the first plane of each to its second. The binding energy is against the layers alone on the same lattice, per area of one interface, and a spacing is between the facing planes of atoms.", "known_errors": ["Against measurements, r²SCAN+rVV10's mean absolute error, as a share of their mean, is 16% for the steps of BN's and four dichalcogenides' parallel stacks of 2 to 6 layers (chiefly Wang et al., arXiv:2108.07659, and Cao et al., arXiv:2407.20303; 14 values, mostly too low; 18% in changes between like cases, with 13 of 16 the right way; mark met); 2.8% for a BN bilayer's steps up to 1.7 GPa (arXiv:2609.30491; 5 values, mostly too high; 13% in changes between like cases, with 10 of 10 the right way; mark met); 6% for the splittings at K between the layers of WSe₂ (2 values; 36% in changes between like cases, with 1 of 1 the right way; mark met); 7% for bilayers' shear modes (10 values, mostly too low; 29% in changes between like cases, with 4 of 4 the right way; mark met); 6% for their breathing modes (7 values, mostly too low; 48% in changes between like cases, with 5 of 5 the right way; mark met); 51% for a shear wall's width in WS₂ (Weston et al., arXiv:1911.12664, who don't define it; 1 value, too high; mark missed); 0.3% for hexagonal layers' lattice constants, against their bulk crystals' (11 values, mostly too high; 2.2% in changes between like cases, with 53 of 53 the right way; mark met); 1.6% for the distances between layers' middles, against their bulk crystals' (13 values, mostly too high; 3.4% in changes between like cases, with 67 of 67 the right way; mark met). The marks are our own, and were set beforehand.", "Barriers and binding energies weren't checked against measurements. In an early sample of these bilayers, the bridge's energy differs from the RPA's by 6% (40 cases, and 30% at worst) in r²SCAN+rVV10, and by 77% (40 cases, mostly above, and 124% at worst) in HSE06-D3(BJ). Neither the RPA nor HSE06-D3(BJ) has its own spacings, on which that energy depends steeply.", "The LDA has no long-range dispersion. Its binding energies in an early sample of bilayers differ from r²SCAN+rVV10's by 34% (144 cases, mostly below, and 50% at worst).", "In an early sample, Quantum ESPRESSO differs from VASP by 7% (47 cases, mostly below, and at worst −9.9 against +1.9 mV) in the step, and 11% (56 cases, mostly below, and 18% at worst) in the bridge's energy. Each such percentage is the sum of the differences' sizes over the sum of the values'. A later case can differ by more than the sample's worst.", "A Janus layer's own step differs between the codes through Quantum ESPRESSO's potentials, which were made for PBE. In one MoSSe layer its step is 11% under VASP's with PseudoDojo's and 5% over with SG15's, while harder potentials move VASP's by under 2%.", "Band edges and gaps weren't checked against measurements. These methods' gaps, HSE06's included, are usually under a free layer's quasiparticle gap."], "doubts": ["Some of these results are doubtful; see the notes after them."], "layers_from_the_bottom": [{"layer": "CdI₂-type ZnCl₂", "structure": "octahedral (T)", "r²SCAN+rVV10": {"own_lattice_constant_A": 3.526, "strain_percent": 0.0, "size_of_its_own_step_V": 0.0}}], "symmetry": "The pair has a centre of inversion at every shift, so no stacking has a dipole, and it isn't a sliding ferroelectric.", "lattice_constant_A": {"r²SCAN+rVV10": 3.526, "rev-vdW-DF2": 3.549, "optB86b-vdW": 3.54, "LDA": 3.465}, "binding_energy_in_the_lower_hollow_meV_per_A2": {"r²SCAN+rVV10": 12.74, "LDA": 6.94}, "stackings": {"first hollow": {"sites": "AbC AbC", "spacing_A": {"r²SCAN+rVV10": 3.095, "rev-vdW-DF2": 3.083, "optB86b-vdW": 3.075, "LDA": 2.992}, "upward_force_left_on_the_upper_layer_eV_per_A_per_cell": {"HSE06-D3(BJ)": -0.017}, "shear_mode_of_rigid_layers_per_cm": {"r²SCAN+rVV10": 17.4, "rev-vdW-DF2": 16.8, "optB86b-vdW": 17.3, "LDA": 16.6}, "breathing_mode_of_rigid_layers_per_cm": {"r²SCAN+rVV10": 36.4, "rev-vdW-DF2": 35.5, "optB86b-vdW": 36.6, "LDA": 34.7}, "gap_eV": {"r²SCAN+rVV10": 5.199, "rev-vdW-DF2": 4.263, "rev-vdW-DF2 with spin–orbit coupling": 4.236, "optB86b-vdW": 4.339, "LDA": 4.449, "HSE06": 6.031}, "valence_and_conduction_edges_against_the_vacuum_above_eV": {"r²SCAN+rVV10": [-8.143, -2.944], "rev-vdW-DF2": [-7.944, -3.682], "rev-vdW-DF2 with spin–orbit coupling": [-7.918, -3.682], "optB86b-vdW": [-7.894, -3.555], "LDA": [-7.782, -3.333], "HSE06": [-8.75, -2.72]}, "their_places": {"r²SCAN+rVV10": ["0.19 of the way from Γ to M, with 50% and 50% on the layers from the bottom", "Γ, with 50% and 50% on the layers from the bottom"], "rev-vdW-DF2 with spin–orbit coupling": ["Γ, with 50% and 50% on the layers from the bottom", "Γ, with 50% and 50% on the layers from the bottom"], "HSE06": ["0.22 of the way from Γ to M, with 50% and 50% on the layers from the bottom", "Γ, with 50% and 50% on the layers from the bottom"]}}, "second hollow": {"sites": "AbC BcA", "energy_over_the_first_hollow_meV_per_cell": {"r²SCAN+rVV10": -0.43, "rev-vdW-DF2": 1.14, "optB86b-vdW": 1.12, "LDA": 0.52, "HSE06-D3(BJ)": 1.31}, "spacing_A": {"r²SCAN+rVV10": 3.097, "rev-vdW-DF2": 3.103, "optB86b-vdW": 3.094, "LDA": 3.005}, "upward_force_left_on_the_upper_layer_eV_per_A_per_cell": {"HSE06-D3(BJ)": -0.012}, "shear_mode_of_rigid_layers_per_cm": {"r²SCAN+rVV10": 17.5, "rev-vdW-DF2": 16.1, "optB86b-vdW": 16.7, "LDA": 16.2}, "breathing_mode_of_rigid_layers_per_cm": {"r²SCAN+rVV10": 37.2, "rev-vdW-DF2": 35.7, "optB86b-vdW": 36.8, "LDA": 35.2}, "gap_eV": {"r²SCAN+rVV10": 5.135, "rev-vdW-DF2": 4.265, "rev-vdW-DF2 with spin–orbit coupling": 4.239, "optB86b-vdW": 4.341, "LDA": 4.347, "HSE06": 6.033}, "valence_and_conduction_edges_against_the_vacuum_above_eV": {"r²SCAN+rVV10": [-8.144, -3.009], "rev-vdW-DF2": [-7.946, -3.68], "rev-vdW-DF2 with spin–orbit coupling": [-7.919, -3.68], "optB86b-vdW": [-7.897, -3.556], "LDA": [-7.781, -3.435], "HSE06": [-8.751, -2.719]}, "their_places": {"r²SCAN+rVV10": ["0.19 of the way from Γ to M, with 50% and 50% on the layers from the bottom", "M, with 50% and 50% on the layers from the bottom"], "rev-vdW-DF2 with spin–orbit coupling": ["Γ, with 50% and 50% on the layers from the bottom", "Γ, with 50% and 50% on the layers from the bottom"], "HSE06": ["0.22 of the way from Γ to M, with 50% and 50% on the layers from the bottom", "Γ, with 50% and 50% on the layers from the bottom"]}}, "bridge": {"sites": "midway between the hollows", "energy_over_the_first_hollow_meV_per_cell": {"r²SCAN+rVV10": 9.64, "LDA": 8.57, "HSE06-D3(BJ)": 10.62}, "spacing_A": {"r²SCAN+rVV10": 3.194, "LDA": 3.082}, "upward_force_left_on_the_upper_layer_eV_per_A_per_cell": {"HSE06-D3(BJ)": -0.017}}, "eclipsed": {"sites": "AbC CaB", "energy_over_the_first_hollow_meV_per_cell": {"r²SCAN+rVV10": 47.36, "rev-vdW-DF2": 46.0, "optB86b-vdW": 50.19, "LDA": 34.9, "HSE06-D3(BJ)": 51.2}, "spacing_A": {"r²SCAN+rVV10": 3.65, "rev-vdW-DF2": 3.59, "optB86b-vdW": 3.579, "LDA": 3.568}, "upward_force_left_on_the_upper_layer_eV_per_A_per_cell": {"HSE06-D3(BJ)": -0.028}}}, "sliding_between_the_hollows": {"methods_agree_on_the_lower_hollow": "no", "barrier_from_the_lower_hollow_meV_per_cell": {"r²SCAN+rVV10": 10.07, "LDA": 8.57}, "barrier_from_the_lower_hollow_meV_per_A2": {"r²SCAN+rVV10": 0.935, "LDA": 0.824}, "barrier_from_the_higher_hollow_meV_per_cell": {"r²SCAN+rVV10": 9.64, "LDA": 8.05}, "largest_shear_stress_out_of_the_lower_hollow_MPa": {"r²SCAN+rVV10": 232.0, "rev-vdW-DF2": 218.0, "optB86b-vdW": 231.0, "LDA": 206.0}}, "r²SCAN+rVV10_along_the_long_diagonal": {"shift_from_the_eclipsed_stacking_A": [0.0, 1.018, 2.036, 2.545, 3.054, 3.563, 4.072, 5.09], "energy_meV_per_cell": [47.36, 29.47, 0.0, 5.46, 9.64, 5.21, -0.43, 29.44], "spacing_A": [3.65, 3.425, 3.095, 3.154, 3.194, 3.158, 3.097, 3.427]}, "r²SCAN+rVV10_structure_in_the_second_hollow": {"cell_A": [[3.054, -1.7632, 0.0], [3.054, 1.7632, 0.0], [0.0, 0.0, 23.0]], "fractional_positions": {"Cl": "0.0000 0.0000 0.3136; 0.6667 0.6667 0.4327; 0.3333 0.3333 0.5673; 0.0000 0.0000 0.6864", "Zn": "0.3333 0.3333 0.3732; 0.6667 0.6667 0.6268"}}, "notes_on_the_results": {"doubts": ["In r²SCAN+rVV10 a smooth curve misses the calculated energies or slopes by over 5% of the barrier, so what is read from that curve is rough. r²SCAN+rVV10's curve is instead drawn through its energies alone, since its forces can ripple across the FFT grid."]}, "run_times": ["r²SCAN+rVV10 relaxation in VASP, 6 runs (3 to 6 atoms): 72 to 566 s each on 8 vCPUs (AMD EPYC, Intel Xeon).", "r²SCAN+rVV10 relaxation in VASP, 5 runs (6 atoms): 388 to 1,927 s each on 16 vCPUs (AMD EPYC, Intel Xeon).", "r²SCAN+rVV10 single point and bands in VASP, 2 runs (6 atoms): 150 to 200 s each on 16 vCPUs (AMD EPYC).", "r²SCAN+rVV10 single points in VASP, 2 runs (6 atoms): 1,088 to 1,342 s each on 8 vCPUs (AMD EPYC).", "rev-vdW-DF2 relaxation in VASP, 10 runs (3 to 6 atoms): 51 to 616 s each on 8 vCPUs (AMD EPYC, Intel Xeon).", "rev-vdW-DF2 single point and bands in VASP, 2 runs (6 atoms): 105 to 147 s each on 16 vCPUs (AMD EPYC).", "rev-vdW-DF2 single point and bands with spin–orbit coupling in VASP, 2 runs (6 atoms): 470 to 755 s each on 32 vCPUs (AMD EPYC).", "rev-vdW-DF2 single points in VASP, 2 runs (6 atoms): 394 to 952 s each on 8 vCPUs (AMD EPYC).", "optB86b-vdW relaxation in VASP, 10 runs (3 to 6 atoms): 47 to 572 s each on 8 vCPUs (AMD EPYC, Intel Xeon).", "optB86b-vdW single point and bands in VASP, 2 runs (6 atoms): 115 to 119 s each on 16 vCPUs (AMD EPYC).", "optB86b-vdW single points in VASP, 2 runs (6 atoms): 286 to 557 s each on 8 vCPUs (AMD EPYC).", "LDA relaxation in VASP, 10 runs (3 to 6 atoms): 27 to 746 s each on 8 vCPUs (AMD EPYC).", "LDA single point and bands in VASP, 2 runs (6 atoms): 92 to 132 s each on 16 vCPUs (AMD EPYC).", "LDA single points in VASP, 2 runs (6 atoms): 319 to 349 s each on 8 vCPUs (AMD EPYC).", "HSE06-D3(BJ) single point in VASP, 4 runs (6 atoms): 612 to 1,498 s each on 32 vCPUs (AMD EPYC, Intel Xeon).", "r²SCAN+rVV10 single points with spin in VASP, 2 runs (6 atoms): 708 to 1,336 s each on 8 vCPUs (AMD EPYC).", "r²SCAN+rVV10 single points of the layers, together and alone, in VASP, 2 runs (6 atoms): 370 to 552 s each on 8 vCPUs (AMD EPYC).", "r²SCAN+rVV10 relaxation in VASP (6 atoms): 867 s on 32 vCPUs (AMD EPYC)."]}